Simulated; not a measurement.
{"formula": "PbCrO(BO3)", "space_group": "Pnma", "property": "magnetic ground state among collinear orders", "method": {"name": "r²SCAN+U (U = 1 eV on Cr)", "program": "dft", "known_error": "On oxides and halides with a U in our tests, it told rightly whether a magnet has a net moment or is an antiferromagnet in 158 of 184, missed measured ordered moments by 0.3 μB on average, and gave an order to 10 of 11 that really have none. Its competing phases and elements may have used one too. Put on one zero, their energies agreed within 0.13 meV per atom in nine of ten, but about one magnetic run in fifty ended in another state."}, "notes": ["The moments are spins alone, and a site's is that within a sphere whose radius is about 0.4 of its atom's shortest bond.", "The values with spin–orbit coupling rest on a further run, with no atom moved and the spins started along c. All the others leave it out.", "In our tests on oxides, the gap in r²SCAN with a U missed measured ones by 0.5 eV on average, and was about as often too wide as too narrow.", "With spin–orbit coupling a gap in r²SCAN+U is usually too narrow, so it needn't be nearer the real one than the gap without."], "caution": "Some of these results are doubtful; see the notes after them.", "structure": {"cell": {"a": 7.079, "b": 5.974, "c": 8.087}, "sites": [["Pb", "4c", 0.0698, 0.25, 0.3654], ["Cr", "4a", 0, 0, 0], ["B", "4c", 0.276, 0.25, 0.7652], ["O", "4c", 0.1688, 0.25, 0.9084], ["O", "4c", 0.3973, 0.25, 0.3772], ["O", "8d", 0.1695, 0.5501, 0.195]], "relaxed_in": "r²SCAN+U (U = 1 eV on Cr)", "starting_structure": "a measured one from the Crystallography Open Database"}, "values": {"magnetic_order": "antiferromagnetic", "kind_of_order_is_decided_in_this_method": true, "net_moment_μB_per_formula_unit": 0.0, "site_moments_μB": {"Cr": [2.4, -2.4]}, "with_spin_orbit": {"sizes_of_spin_moments_μB": {"Cr": 2.4}}, "without_it_on_the_same_k_points": {"sizes_of_spin_moments_μB": {"Cr": 2.4}}, "list_of_orders": [{"order": "the ground state's order (spins opposed in none of the Cr–Cr pairs at 2.99 Å, all at 5.37 Å and none at 7.08 Å)", "energy_meV_per_magnetic_atom": -1.2}, {"order": "spins opposed in half of the Cr–Cr pairs at 2.99 Å, half at 5.37 Å and none at 7.08 Å", "energy_meV_per_magnetic_atom": -0.9}, {"order": "spins opposed in none of the Cr–Cr pairs at 2.99 Å, half at 5.37 Å and all at 7.08 Å", "energy_meV_per_magnetic_atom": -0.8}, {"order": "spins opposed in none of the Cr–Cr pairs at 2.99 Å, half at 5.37 Å and none at 7.08 Å", "energy_meV_per_magnetic_atom": -0.7}, {"order": "parallel spins", "energy_meV_per_magnetic_atom": 0}, {"order": "spins opposed in all of the Cr–Cr pairs at 2.99 Å, none at 5.37 Å and none at 7.08 Å", "energy_meV_per_magnetic_atom": 2.0}]}, "ground_state": {"method": "r²SCAN+U", "program": "dft", "energy_above_hull_meV_per_atom": 0}, "notes_on_the_results": {"notes": ["By their coarse meshes of k-points, the list's energies can be several meV off.", "Spins are parallel out to 2.99 Å, and opposed in all of the Cr–Cr pairs at 5.37 Å and in none at 5.97 Å. The spins form alternating (001) layers, 4.0 Å apart.", "No state is clearly lower than this one, of those found from 15 collinear starts. The list's distances and energies, per Cr, are from rougher runs with fewer k-points, on the structure relaxed from parallel spins. With the full k-points, and relaxed only where that promised a gain, this state lies 1.2 meV per Cr below parallel spins. Relaxing this order promised next to no gain, so its structure is the one to which the parallel start relaxed. The list leaves out further states, from −0.1 up."]}}